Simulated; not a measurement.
{"property": "capture of carriers at a defect's level", "host": "silicon", "formula": "Si", "space_group": "Fd-3m", "defect": "Ga on a site of Si next to Pt on a site of Si", "symbol": "Ga_Si–Pt_Si", "level": "(+1/0)", "series": ["Capture at the levels of Ga_Si–Pt_Si in silicon", "Capture at the (+1/0) level of Ga_Si in silicon, alone and with a neighbouring defect", "Capture at the (+1/0) level of Pt_Si in silicon, alone and with a neighbouring defect"], "method": "Every value is calculated by DFT, and not measured, in our plane-wave PAW DFT code. Each is under its method's name: the screened hybrid HSE06; DD-r²SCAN, which is r²SCAN with a share of 1/ε∞ = 0.089 of unscreened exact exchange; the middle-range hybrid HISS; or plain r²SCAN, whose gap is too narrow. The cell has 216 sites, on r²SCAN's lattice, with a shifted 2×2×2 k-mesh and smooth cutoffs centred on 330 eV (HSE06 and HISS) and 570 eV (DD-r²SCAN and r²SCAN). Each charge's start came from a search of many sites, shapes and spins in r²SCAN and HSE06, on an earlier build. HSE06 relaxed those starts. To find two states that a downhill path joins, one charge's structure is then given the other charge and relaxed. Each method relaxed both states at those spins, and followed each along the line through the minima, with closed shells kept unpolarised. Lower electronic states were searched for at both minima's structures, and not at the other points. The points take a looser SCF tolerance than the default, which moved a test's energy by under 0.2 meV. Where the carrier leaves its orbital on the defect, the difference of the two curves is extended as a straight line. Levels have Kumagai and Oba's correction (Phys. Rev. B 89, 195205), and count from that method's own band edges. Cross-sections follow Alkauskas, Yan and Van de Walle (Phys. Rev. B 90, 075202), on each method's anharmonic curves. All take HSE06's electron–phonon coupling with the bands within 26 meV of the edge, uncorrected for the cell's charge, and a point charge's Sommerfeld factor at HSE06's harmonic mean mass. That analysis is by our own code. There is no spin–orbit coupling, dispersion term, vibrational entropy or narrowing of the gap by vibrations.", "lab_check": {"result": "This kind missed most of the marks that were set before it was compared with measurements. Only its levels passed. The figures are HSE06's, mostly for Si, Ge and GaN, and no gate oxide or silicon nitride was checked.", "levels": "Passed in HSE06 and DD-r²SCAN, and missed in the other two. 55 of 57 were found, and missed by 0.13 eV on average (10% of the gap), and by up to 0.67. DD-r²SCAN's missed by 0.13, HISS's by 0.18 and r²SCAN's by 0.28. Differences within a host missed by 0.14 eV, which is 90% of their mean size, though those over 0.2 eV had the right sign in 93% of pairs. The only three in oxides (Ga₂O₃ and ZnO) were all about 0.4 eV too shallow (34 to 71% of their depth). HSE06's gaps of GaN and AlN are 8% too narrow, and the other hybrids' 5 to 16% too wide. Oxides' gaps may be further off.", "relaxation_energies": "Missed. 20 were too large by 0.17 eV on average (53% of the measured mean), as an offset and not a factor, and the other hybrids' were larger still. In GaN about 0.07 eV of that comes from how the measured ones are defined. Changes within a host were good to 28%, and those over 0.1 eV had the right sign in 96% of pairs. Ten phonon energies were 37% too low, largely as they leave out the ions beyond the cell.", "light": "Missed. All 16 energies were too low, by 0.45 eV on average (17%; DD-r²SCAN's missed by 12% and HISS's by 11%) and by up to 1.3 in ZnO, though changes over 0.2 eV within a host all had the right sign. Ten widths in GaN were within 11% on average, but their order was unreliable.", "cross_sections": "Missed badly. 30 of 44 got a value. The 16 that release under three times their relaxation energy were off by a median factor of 10, and by up to 10⁵. The other 14 were off by a median factor of about 6,000, and by up to 10¹⁰ or more, nearly all too low, as were all 7 at attractive centres.", "barriers": "Missed. The cross-sections' own had a value for only 11, which missed by 0.02 eV on average, or as much as their size. Of the 16 classical barriers on the curves, 8 were under 0.1 eV, and the rest were 0.12 to 2.3 eV. So a high barrier or a small cross-section here doesn't show that the real capture is slow."}, "known_error": "A random sample, of 69 levels of 25 defects, was repeated in HSE06 in a cell about twice as large, at one k-point. In gaps over 2 eV the levels moved by 0.3% of the gap on average, the relaxation energies by 1.5% of their mean and the barriers by 5% of theirs. In narrower gaps those were 1.3%, 7% and 27%, the last mostly in a few cases. Cross-sections typically moved under twofold, but at worst by over 10⁵ (in Ge). By the later, fuller set of those repeats, about one in nine distances between the minima, and one in seven Huang–Rhys factors, moved by 10% or more. Searching 26 crossings in all coordinates changed their barriers by about 20% of their mean, and lowered 5 by over 0.1 eV. In a small cell, VASP's HSE06 repeated 172 sums of the two relaxation energies to 0.3% of their mean in the wider gaps, and to 0.5% in the narrower. In one more it ended in another electronic state, and was 55% higher. A barrier that rests on an extended curve is rough. Searching 61 defects again, with three times the random moves, found a lower state at 7 of their 183 stable charges (4%).", "definitions": "Q is the mass-weighted distance along the straight line from the higher charge's minimum (x = 0) to the lower's (x = 1). A charge's relaxation energy is its energy at the other's structure above its own minimum. Its phonon energy is from the cell's curvature along Q about that minimum, and its Huang–Rhys factor counts the phonons in its relaxation. A barrier on the curves is the least classical energy at which the two states meet, with the carrier at its band's edge. Tunnelling or a crossing off the line can make a real activation energy far lower, and a repulsive centre's field adds to it. Marcus's is (released − λ)²/4λ, for the mean relaxation energy λ, where the two are within twofold. A capture is inverted if it releases more than the final charge's relaxation energy. Light's energies are vertical ones, between the level and that band's edge. They're given where they lie in the gap and both charges keep the carrier on the defect, and don't show that it glows. A width is at half height, for a Gaussian. It takes one vibration along the line for all those in the cell, and so is narrower than they would give wherever soft and stiff ones both take part. A cross-section is for direct capture by many phonons alone, into one final structure, and is the coefficient over √(3kT/m), with the density-of-states mass. It leaves out capture through excited or hydrogen-like states, other vibrations, Auger capture and light, so a real one can be far larger. The carrier is taken to be in its band, though many oxides trap holes by themselves. A host's atom between the sites, with an empty site beside it, has sometimes just swung aside by about 1 Å, with its bonds whole. A small v is a vacancy.", "band_gap_eV": {"HSE06": 1.14, "DD-r²SCAN": 1.15, "HISS": 1.42, "r²SCAN": 0.77}, "level_above_valence_band_eV": {"HSE06": 0.43, "DD-r²SCAN": 0.42, "HISS": 0.53, "r²SCAN": 0.29}, "distance_between_the_minima_u½Å": {"HSE06": 2.69, "DD-r²SCAN": 2.42, "HISS": 2.73, "r²SCAN": 2.24}, "longest_move_of_an_atom_Å": {"HSE06": 0.14, "DD-r²SCAN": 0.13, "HISS": 0.14, "r²SCAN": 0.12}, "states": [{"charge": 1, "net_spin_μB": 0, "structure_in_HSE06": "One Pt lies on a 4-fold site of Si, with 3 Si at 2.36 Å and 1 Ga at 2.50 Å. One Ga lies on a 4-fold site of Si, with 3 Si at 2.40 Å and 1 Pt at 2.50 Å. Those two atoms are 2.50 Å apart.", "relaxation_energy_eV": {"HSE06": 0.14, "DD-r²SCAN": 0.13, "HISS": 0.17, "r²SCAN": 0.11}, "phonon_energy_meV": {"HSE06": 13, "DD-r²SCAN": 14, "HISS": 14, "r²SCAN": 14}, "Huang_Rhys_factor": {"HSE06": 11.0, "DD-r²SCAN": 9.2, "HISS": 12.0, "r²SCAN": 7.8}}, {"charge": 0, "net_spin_μB": 1, "structure_in_HSE06": "One Pt lies on a 4-fold site of Si, with 3 Si at 2.33 to 2.34 Å and 1 Ga at 2.51 Å. One Ga lies on a 4-fold site of Si, with 3 Si at 2.40 to 2.41 Å and 1 Pt at 2.51 Å. Those two atoms are 2.51 Å apart.", "relaxation_energy_eV": {"HSE06": 0.14, "DD-r²SCAN": 0.13, "HISS": 0.17, "r²SCAN": 0.08}, "phonon_energy_meV": {"HSE06": 13, "DD-r²SCAN": 14, "HISS": 14, "r²SCAN": 14}, "Huang_Rhys_factor": {"HSE06": 11.0, "DD-r²SCAN": 9.6, "HISS": 12.0, "r²SCAN": 6.1}}], "electron_capture": {"reaction": "Ga_Si–Pt_Si(+1) + e⁻ → Ga_Si–Pt_Si(0)", "centre": "attractive", "energy_released_eV": {"HSE06": 0.71, "DD-r²SCAN": 0.73, "HISS": 0.89, "r²SCAN": 0.49}, "barrier_rests_on_an_extended_curve_in": "HSE06, DD-r²SCAN, HISS and r²SCAN", "barrier_on_the_curves_eV": {"HSE06": 0.64, "DD-r²SCAN": 0.77, "HISS": 0.92}, "Marcus's_barrier_eV": {"HSE06": 0.55, "DD-r²SCAN": 0.69, "HISS": 0.79, "r²SCAN": 0.4}, "emitted_light_eV": {"HSE06": 0.56, "DD-r²SCAN": 0.6, "HISS": 0.73, "r²SCAN": 0.4}, "its_width_at_0_K_eV": {"HSE06": 0.1, "DD-r²SCAN": 0.1, "HISS": 0.11, "r²SCAN": 0.05}, "absorbed_light_that_frees_the_carrier_eV": {"HSE06": 0.85, "DD-r²SCAN": 0.86, "HISS": 1.06, "r²SCAN": 0.59}, "doubts_on_the_cross_section": "In HSE06 the capture releases over three times its relaxation energy, where one vibration gives far too little, and other routes usually take over. An attractive centre often captures much faster through its hydrogen-like states.", "direct_multiphonon_cross_section_at_300_K_cm²": {"HSE06": 8.4e-23, "DD-r²SCAN": 2.9e-24, "HISS": "under 1e-24"}, "in_HSE06": {"coupling_eV_per_u½Å": 0.0043, "coupling_taken_at": "Ga_Si–Pt_Si(0)", "Sommerfeld_factor_at_300_K": 7.4, "coefficient_at_300_K_cm³_per_s": 1.7e-15, "cross_section_cm²": {"150 K": "under 1e-24", "450 K": 1.3e-20}, "its_activation_energy_near_300_K_eV": 0.35}}, "hole_capture": {"reaction": "Ga_Si–Pt_Si(0) + h⁺ → Ga_Si–Pt_Si(+1)", "centre": "neutral", "energy_released_eV": {"HSE06": 0.43, "DD-r²SCAN": 0.42, "HISS": 0.53, "r²SCAN": 0.29}, "barrier_rests_on_an_extended_curve_in": "HSE06, DD-r²SCAN and HISS", "barrier_on_the_curves_eV": {"HSE06": 0.22, "DD-r²SCAN": 0.26, "HISS": 0.27, "r²SCAN": 0.11}, "Marcus's_barrier_eV": {"HSE06": 0.14, "DD-r²SCAN": 0.16, "HISS": 0.19, "r²SCAN": 0.1}, "emitted_light_eV": {"HSE06": 0.29, "DD-r²SCAN": 0.29, "HISS": 0.36, "r²SCAN": 0.18}, "its_width_at_0_K_eV": {"HSE06": 0.1, "DD-r²SCAN": 0.09, "HISS": 0.11, "r²SCAN": 0.09}, "absorbed_light_that_frees_the_carrier_eV": {"HSE06": 0.58, "DD-r²SCAN": 0.55, "HISS": 0.69, "r²SCAN": 0.37}, "doubts_on_the_cross_section": "The coupling is that of one of several orbitals of nearly the same energy, so the carrier's own may differ.", "direct_multiphonon_cross_section_at_300_K_cm²": {"HSE06": 6.3e-17, "DD-r²SCAN": 2.4e-17, "HISS": 1e-17, "r²SCAN": 1.6e-15}, "its_range_among_the_hybrids_in_decades": 0.8, "in_HSE06": {"coupling_eV_per_u½Å": 0.014, "coupling_taken_at": "Ga_Si–Pt_Si(+1)", "Sommerfeld_factor_at_300_K": 1.0, "coefficient_at_300_K_cm³_per_s": 9.8e-10, "cross_section_cm²": {"150 K": 1.2e-18, "450 K": 3.9e-16}, "its_activation_energy_near_300_K_eV": 0.13}}, "agreement_between_methods": {"the_level_lies": {"in the gap's lower half": "HSE06, DD-r²SCAN, HISS and r²SCAN"}, "the_lower_barrier_on_the_curves_is": {"the hole's": "HSE06, DD-r²SCAN, HISS and r²SCAN"}, "the_electron's_capture_is": {"inverted": "HSE06, DD-r²SCAN, HISS and r²SCAN"}, "the_hole's_capture_is": {"inverted": "HSE06, DD-r²SCAN, HISS and r²SCAN"}, "range_of_λ_among_the_hybrids_as_percent_of_its_mean": 25}, "atoms_in_HSE06": {"orbital_that_takes_the_carrier": "By Löwdin's projections at x = 0.5 and one k-point, which can make like atoms differ, it has 20% on Si2 (mostly p), 20% on Si1 (mostly p) and 14% on Pt1 (mostly d), and 13% on the half of the atoms that is furthest from the defect.", "bonds_and_near_distances_that_change_most_Å_from_+1_to_0": ["Si1–Si8 2.374 → 2.331", "Si7–Si2 2.374 → 2.331", "Si10–Si8 2.375 → 2.346", "Si9–Si7 2.376 → 2.346", "Si3–Pt1 2.358 → 2.334", "Si10–Si11 2.366 → 2.349"], "columns": "atom | place at x = 0, in Å from the defect's middle | move to x = 1, in Å | moments at x = 0 and 1, in μB", "nearest_atoms": ["Pt1 | -0.72 0.72 -0.72 | -0.03 0.03 -0.14 | 0.00 0.23", "Ga1 | 0.72 -0.72 0.72 | -0.07 0.07 -0.05 | 0.00 0.02", "Si1 | -2.09 -0.62 -2.09 | -0.08 -0.07 0.05 | 0.00 0.13", "Si2 | 0.62 2.09 -2.09 | 0.07 0.08 0.05 | 0.00 0.13", "Si3 | -2.09 2.09 0.62 | 0.05 -0.05 -0.04 | 0.00 0.03", "Si4 | 2.03 -2.03 -0.81 | -0.02 0.02 0.01 | 0.00 0.00", "Si5 | 2.03 0.81 2.03 | -0.01 -0.01 -0.02 | 0.00 0.03", "Si6 | -0.81 -2.03 2.03 | 0.01 0.01 -0.02 | 0.00 0.03", "Si7 | 1.99 3.44 -0.70 | 0.07 0.06 0.00 | 0.00 0.04", "Si8 | -3.45 -1.99 -0.70 | -0.06 -0.07 0.00 | 0.00 0.04", "Si9 | 3.35 4.81 -2.10 | 0.04 0.04 0.00 | 0.00 0.03", "Si10 | -4.81 -3.35 -2.10 | -0.04 -0.04 0.00 | 0.00 0.03", "Si11 | -6.17 -4.71 -0.72 | -0.02 -0.03 0.01 | 0.00 0.01"]}, "curves_in_HSE06": {"columns": "x | Q in u½Å | the cell's energy in eV above its own minimum, of Ga_Si–Pt_Si(+1) | of Ga_Si–Pt_Si(0). Brackets mark a point that the curve leaves out, as one charge's electrons are changing their state there or before it, and a dash one that wasn't obtained.", "points": ["-3.96 | -10.67 | 2.562 | –", "-2.88 | -7.76 | 1.389 | –", "-1.91 | -5.13 | 0.607 | –", "-0.96 | -2.59 | 0.150 | (0.272)", "0.00 | 0.00 | 0.000 | 0.144", "0.25 | 0.67 | 0.010 | 0.081", "0.50 | 1.35 | 0.037 | 0.036", "0.75 | 2.02 | 0.083 | 0.009", "1.00 | 2.69 | 0.145 | 0.000", "1.98 | 5.34 | 0.525 | 0.141", "3.03 | 8.15 | (1.139) | 0.605", "4.07 | 10.96 | (2.001) | 1.415", "5.11 | 13.76 | (3.213) | 2.615"]}, "host_crystal": {"primitive_cell_Å": ["0.0000 2.7221 -2.7221", "-2.7221 -2.7221 0.0000", "0.0000 2.7221 2.7221"], "supercell_matrix": [[-3, -6, -3], [-3, 0, 3], [-3, 0, -3]], "nearest_image_Å": 16.3, "means_over_directions_in_HSE06": {"optical_permittivity": 11.22, "static_permittivity": 11.2}, "masses_of_one_band_and_valley_in_HSE06": {"electron": {"density_of_states": 0.32, "harmonic_mean": 0.26}, "hole": {"density_of_states": 0.57, "harmonic_mean": 0.22}}}, "run_times": ["HSE06 relaxation and search for lower electronic states in our DFT code, 3 runs (216 atoms): 26 to 78 s each on one H200.", "HSE06 in our DFT code: both charges' relaxations, the points of both curves, and the searches for lower electronic states (216 atoms): 270 s on one H200.", "HSE06 relaxation of the perfect supercell, and band edges in the primitive cell, in our DFT code (216 atoms): 14 s on one H100.", "HSE06 electron–phonon couplings with the band edges in our DFT code (216 atoms): 217 s on one H200.", "DD-r²SCAN in our DFT code: both charges' relaxations, the points of both curves, and the searches for lower electronic states (216 atoms): 937 s on one H200.", "DD-r²SCAN relaxation of the perfect supercell, and band edges in the primitive cell, in our DFT code (216 atoms): 26 s on one H200.", "HISS in our DFT code: both charges' relaxations, the points of both curves, and the searches for lower electronic states (216 atoms): 363 s on one H200.", "HISS relaxation of the perfect supercell, and band edges in the primitive cell, in our DFT code (216 atoms): 37 s on one H200.", "r²SCAN in our DFT code: both charges' relaxations, the points of both curves, and the searches for lower electronic states (216 atoms): 2,915 s on 32 vCPUs (AMD EPYC).", "r²SCAN relaxation of the perfect supercell, and band edges in the primitive cell, in our DFT code (216 atoms): 57 s on 32 vCPUs (AMD EPYC)."]}